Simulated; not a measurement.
{"formula": "CsNaTc2O8", "space_group": "R-3m", "property": "spin–orbit splittings at the band edges", "method": {"name": "r²SCAN with spin–orbit coupling", "program": "dft", "known_error": "In our tests on 11 semiconductors with no atom heavier than tellurium, r²SCAN's split-off energies were typically 5% under the measured ones (in Carrier and Wei, arXiv:cond-mat/0403409), while its gaps are usually too narrow, and its spin splittings have had only one test against measurement (Sakano et al., arXiv:1205.3005)."}, "notes": ["The bands, and so the gap, were made self-consistent with spin–orbit coupling, with no atom moved.", "The crystal has an inversion, which with time reversal keeps every level twofold, so no band's spins are split.", "Coordinates of k are in the reciprocal axes of the conventional cell.", "The remaining notes are on the crystal's structure and ground state.", "The gap in r²SCAN is typically 20 to 30% too narrow, by our tests."], "values": {"r²SCAN_gap_without_the_coupling_eV": 3.91, "r²SCAN_gap_with_the_coupling_eV": 3.9, "valence_top_at": "Γ", "conduction_bottom_at": "zone-boundary point k = (0, 0, 1.5)", "valence_spin_splitting_meV": 0, "valence_spin_splitting_coefficient_α_eV_Å": 0, "conduction_spin_splitting_meV": 0, "conduction_spin_splitting_coefficient_α_eV_Å": 0}, "structure": {"cell": {"a": 5.918, "c": 20.998}, "sites": [["Cs", "3a", 0, 0, 0], ["Na", "3b", 0, 0, 0.5], ["Tc", "6c", 0, 0, 0.2245], ["O", "6c", 0, 0, 0.1431], ["O", "18h", 0.1583, 0.8417, 0.2511]], "relaxed_in": "r²SCAN", "starting_structure": "a calculated one from the Alexandria database"}, "ground_state": {"method": "r²SCAN", "program": "dft", "energy_above_hull_meV_per_atom": 21, "magnetic_order": "none"}, "notes_on_the_results": {"notes": ["Without the coupling, neither edge is a threefold level that lies clear of the other bands, so no split-off energy is given."]}, "run_times": {"this_property": ["r²SCAN+SOC single point with band energies (12 atoms, 50 k-points, with a search for the band edges over many further k-points): 10 s on 16 vCPUs (Intel Xeon)."]}}